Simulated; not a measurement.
{"series": "the vacancy at site 98 in a stack of amorphous Al₂O₃ on amorphous InGaZnO₄, and in stacks made from the same glass, by the channel's share of In among In and Ga", "what_changes": "the channel's share of In among In and Ga, and with it the glass's own bonds and built-in field, as it rearranged when its cations were replaced. So a change between members is partly an accident of this small cell, and needn't have the sign of the mean over a film", "about": "These values are gathered from the members' own records, and the series may have further members that aren't given here. A pair of members is compared in the methods that have both. The methods disagree on it if two put it in opposite orders, each by more than any stated margin, and it's otherwise too close to tell if one is within that margin. Signs are counted likewise. A percentage is null where the mean size is within the margin. Agreement between methods doesn't show that they're right.", "quantities": [{"quantity": "the level +2/+1, in eV over the valence edge that each member names", "methods_and_checks": ["Plane-wave PAW DFT, with waves that fade out about a cutoff of 510 eV and end at 561, the one k-point (¼, ¼, ¼) and 0.01 eV of Gaussian smearing. The meta-GGA r²SCAN and the screened hybrid HSE06 each relaxed all the atoms, at a fixed lattice. Each cell is a periodic stack of 200 to 350 atoms or so, and a charge's images are corrected for in a model of layered dielectrics. Each charge has the lowest form that a search found near that site with the charge kept at the defect. Where a level lies outside the stack's gap, one of its charges is only metastable, and may lie several eV over a form that gives its carrier to the bands. A layer's band edges are calculated apart, in the same functional on a k-mesh, and lined up by the potential at its inner atoms. They are the bulk material's, and lack a thin layer's confinement, though a monolayer's are those of the lone sheet. A crystal's have r²SCAN's shift from spin–orbit coupling, which nothing else has, and a glass's lie in the tails of its bands. Against 10 measured levels of dangling bonds at Si and SiC under SiO₂, HSE06 was 0.58 eV off on average (28% of the gap). That failed our check, as it did no better between like cases than predicting no change. On Si its +1/0 levels were on average 0.31 eV too low (28%), and its 0/−1 levels 0.13 eV too high (12%). On SiC those of a C adatom over a second-layer C, which may not be the measured centre, were 2.01 eV too high (62%). Against 46 measured levels of main-group defects in bulk crystals, placed in the middle of such stacks' channels, HSE06 gave a value for 43, and was 0.13 eV off on average (7% of the gap). That missed our marks, but beat predicting no change between like cases. Against 24 measured levels of transition metals placed likewise, HSE06 was 0.18 eV off on average (13% of the gap). That passed our check. Against 9 measured levels in insulators, which are less surely assigned, HSE06 gave a value for 7, and was 0.54 eV off on average (8% of the insulator's calculated gap), mostly too low. That missed our marks, but beat predicting no change between like cases. Against 36 measured valence offsets at insulators, HSE06 was 0.73 eV off on average (36% of their size), mostly too low. That missed our marks, but beat predicting no change between like cases. HSE06's isotropic hyperfine couplings were a median of 22% from 9 measured ones. That missed our marks, but beat predicting no change between like cases. No vacancy was annealed. An ionic glass can close up around an ionised one, so charge +2 may reach lower forms, which would raise its levels. In two bulk cells of amorphous IGZO, anneals gained 0.5 to 0.9 eV, though much of that may have been the glass's own ageing."], "members": [{"member": "25%: a vacancy of O, 3.2 Å into the amorphous Al₂O₃ from interface 1, amorphous InGa₃Zn₂O₈ under amorphous Al₂O₃ (at O98, which was bonded to four Al), from the valence edge of amorphous InGa₃Zn₂O₈", "note": "In HSE06 these two charges are never the lowest together.", "HSE06": 4.27, "HISS": 4.88, "TASK": 3.75, "r²SCAN": 3.36}, {"member": "50%: a vacancy of O, 3.2 Å into the amorphous Al₂O₃ from interface 1, amorphous InGaZnO₄ under amorphous Al₂O₃ (at O98, which was bonded to four Al), from the valence edge of amorphous InGaZnO₄", "note": "In HSE06 these two charges are never the lowest together. In HSE06's charge +2 every held start rebonded, so that the defect left the site at which it was made, or spread into the glass. A level to a charge that stayed includes that rearrangement, which needn't be undone when the carrier returns.", "HSE06": 4.26, "HISS": 4.99, "TASK": 3.46}], "agreement": {"margin": 0.05, "HISS against HSE06": {"on_each_member's_sign": {"agree": 2, "disagree": 0}, "on_each_pair's_order": {"agree": 0, "disagree": 0, "too_close_to_tell": 1}, "mean_difference": 0.67, "mean_absolute_difference_as_percent_of_the_mean_size": 15.7, "mean_absolute_difference_in_changes_between_members_as_percent_of_their_mean_size": null}, "TASK against HSE06": {"on_each_member's_sign": {"agree": 2, "disagree": 0}, "on_each_pair's_order": {"agree": 0, "disagree": 0, "too_close_to_tell": 1}, "mean_difference": -0.66, "mean_absolute_difference_as_percent_of_the_mean_size": 15.5, "mean_absolute_difference_in_changes_between_members_as_percent_of_their_mean_size": null}}}, {"quantity": "the level +2/0, in eV over the valence edge that each member names", "methods_and_checks": ["Plane-wave PAW DFT, with waves that fade out about a cutoff of 510 eV and end at 561, the one k-point (¼, ¼, ¼) and 0.01 eV of Gaussian smearing. The meta-GGA r²SCAN and the screened hybrid HSE06 each relaxed all the atoms, at a fixed lattice. Each cell is a periodic stack of 200 to 350 atoms or so, and a charge's images are corrected for in a model of layered dielectrics. Each charge has the lowest form that a search found near that site with the charge kept at the defect. Where a level lies outside the stack's gap, one of its charges is only metastable, and may lie several eV over a form that gives its carrier to the bands. A layer's band edges are calculated apart, in the same functional on a k-mesh, and lined up by the potential at its inner atoms. They are the bulk material's, and lack a thin layer's confinement, though a monolayer's are those of the lone sheet. A crystal's have r²SCAN's shift from spin–orbit coupling, which nothing else has, and a glass's lie in the tails of its bands. Against 10 measured levels of dangling bonds at Si and SiC under SiO₂, HSE06 was 0.58 eV off on average (28% of the gap). That failed our check, as it did no better between like cases than predicting no change. On Si its +1/0 levels were on average 0.31 eV too low (28%), and its 0/−1 levels 0.13 eV too high (12%). On SiC those of a C adatom over a second-layer C, which may not be the measured centre, were 2.01 eV too high (62%). Against 46 measured levels of main-group defects in bulk crystals, placed in the middle of such stacks' channels, HSE06 gave a value for 43, and was 0.13 eV off on average (7% of the gap). That missed our marks, but beat predicting no change between like cases. Against 24 measured levels of transition metals placed likewise, HSE06 was 0.18 eV off on average (13% of the gap). That passed our check. Against 9 measured levels in insulators, which are less surely assigned, HSE06 gave a value for 7, and was 0.54 eV off on average (8% of the insulator's calculated gap), mostly too low. That missed our marks, but beat predicting no change between like cases. Against 36 measured valence offsets at insulators, HSE06 was 0.73 eV off on average (36% of their size), mostly too low. That missed our marks, but beat predicting no change between like cases. HSE06's isotropic hyperfine couplings were a median of 22% from 9 measured ones. That missed our marks, but beat predicting no change between like cases. No vacancy was annealed. An ionic glass can close up around an ionised one, so charge +2 may reach lower forms, which would raise its levels. In two bulk cells of amorphous IGZO, anneals gained 0.5 to 0.9 eV, though much of that may have been the glass's own ageing."], "members": [{"member": "25%: a vacancy of O, 3.2 Å into the amorphous Al₂O₃ from interface 1, amorphous InGa₃Zn₂O₈ under amorphous Al₂O₃ (at O98, which was bonded to four Al), from the valence edge of amorphous InGa₃Zn₂O₈", "HSE06": 4.09, "HISS": 4.71, "TASK": 3.6, "r²SCAN": 3.23}, {"member": "50%: a vacancy of O, 3.2 Å into the amorphous Al₂O₃ from interface 1, amorphous InGaZnO₄ under amorphous Al₂O₃ (at O98, which was bonded to four Al), from the valence edge of amorphous InGaZnO₄", "note": "In HSE06's charge +2 every held start rebonded, so that the defect left the site at which it was made, or spread into the glass. A level to a charge that stayed includes that rearrangement, which needn't be undone when the carrier returns.", "HSE06": 3.86, "HISS": 4.55, "TASK": 3.13, "r²SCAN": 2.88}, {"member": "75%: a vacancy of O, 3.3 Å into the amorphous Al₂O₃ from interface 1, amorphous In₃GaZn₂O₈ under amorphous Al₂O₃ (at O98, which was bonded to four Al), from the valence edge of amorphous In₃GaZn₂O₈", "note": "A cell of twice the area moves HSE06's energy of charge +2 by +0.16 eV, so the values aren't converged to better than that.", "HSE06": 3.8, "HISS": 4.41, "TASK": 3.26, "r²SCAN": 2.95}], "agreement": {"margin": 0.05, "HISS against HSE06": {"on_each_member's_sign": {"agree": 3, "disagree": 0}, "on_each_pair's_order": {"agree": 3, "disagree": 0}, "mean_difference": 0.64, "mean_absolute_difference_as_percent_of_the_mean_size": 16.3, "mean_absolute_difference_in_changes_between_members_as_percent_of_their_mean_size": 27.6}, "TASK against HSE06": {"on_each_member's_sign": {"agree": 3, "disagree": 0}, "on_each_pair's_order": {"agree": 2, "disagree": 1}, "mean_difference": -0.587, "mean_absolute_difference_as_percent_of_the_mean_size": 15.0, "mean_absolute_difference_in_changes_between_members_as_percent_of_their_mean_size": 82.8}, "r²SCAN against HSE06": {"on_each_member's_sign": {"agree": 3, "disagree": 0}, "on_each_pair's_order": {"agree": 2, "disagree": 1}, "mean_difference": -0.897, "mean_absolute_difference_as_percent_of_the_mean_size": 22.9, "mean_absolute_difference_in_changes_between_members_as_percent_of_their_mean_size": 44.8}}}, {"quantity": "the level +1/0, in eV over the valence edge that each member names", "methods_and_checks": ["Plane-wave PAW DFT, with waves that fade out about a cutoff of 510 eV and end at 561, the one k-point (¼, ¼, ¼) and 0.01 eV of Gaussian smearing. The meta-GGA r²SCAN and the screened hybrid HSE06 each relaxed all the atoms, at a fixed lattice. Each cell is a periodic stack of 200 to 350 atoms or so, and a charge's images are corrected for in a model of layered dielectrics. Each charge has the lowest form that a search found near that site with the charge kept at the defect. Where a level lies outside the stack's gap, one of its charges is only metastable, and may lie several eV over a form that gives its carrier to the bands. A layer's band edges are calculated apart, in the same functional on a k-mesh, and lined up by the potential at its inner atoms. They are the bulk material's, and lack a thin layer's confinement, though a monolayer's are those of the lone sheet. A crystal's have r²SCAN's shift from spin–orbit coupling, which nothing else has, and a glass's lie in the tails of its bands. Against 10 measured levels of dangling bonds at Si and SiC under SiO₂, HSE06 was 0.58 eV off on average (28% of the gap). That failed our check, as it did no better between like cases than predicting no change. On Si its +1/0 levels were on average 0.31 eV too low (28%), and its 0/−1 levels 0.13 eV too high (12%). On SiC those of a C adatom over a second-layer C, which may not be the measured centre, were 2.01 eV too high (62%). Against 46 measured levels of main-group defects in bulk crystals, placed in the middle of such stacks' channels, HSE06 gave a value for 43, and was 0.13 eV off on average (7% of the gap). That missed our marks, but beat predicting no change between like cases. Against 24 measured levels of transition metals placed likewise, HSE06 was 0.18 eV off on average (13% of the gap). That passed our check. Against 9 measured levels in insulators, which are less surely assigned, HSE06 gave a value for 7, and was 0.54 eV off on average (8% of the insulator's calculated gap), mostly too low. That missed our marks, but beat predicting no change between like cases. Against 36 measured valence offsets at insulators, HSE06 was 0.73 eV off on average (36% of their size), mostly too low. That missed our marks, but beat predicting no change between like cases. HSE06's isotropic hyperfine couplings were a median of 22% from 9 measured ones. That missed our marks, but beat predicting no change between like cases. No vacancy was annealed. An ionic glass can close up around an ionised one, so charge +2 may reach lower forms, which would raise its levels. In two bulk cells of amorphous IGZO, anneals gained 0.5 to 0.9 eV, though much of that may have been the glass's own ageing."], "members": [{"member": "25%: a vacancy of O, 3.2 Å into the amorphous Al₂O₃ from interface 1, amorphous InGa₃Zn₂O₈ under amorphous Al₂O₃ (at O98, which was bonded to four Al), from the valence edge of amorphous InGa₃Zn₂O₈", "note": "In HSE06 these two charges are never the lowest together.", "HSE06": 3.9, "HISS": 4.54, "TASK": 3.46, "r²SCAN": 3.1}, {"member": "50%: a vacancy of O, 3.2 Å into the amorphous Al₂O₃ from interface 1, amorphous InGaZnO₄ under amorphous Al₂O₃ (at O98, which was bonded to four Al), from the valence edge of amorphous InGaZnO₄", "note": "In HSE06 these two charges are never the lowest together. In HSE06's charge +2 every held start rebonded, so that the defect left the site at which it was made, or spread into the glass. A level to a charge that stayed includes that rearrangement, which needn't be undone when the carrier returns.", "HSE06": 3.45, "HISS": 4.11, "TASK": 2.8}], "agreement": {"margin": 0.05, "HISS against HSE06": {"on_each_member's_sign": {"agree": 2, "disagree": 0}, "on_each_pair's_order": {"agree": 1, "disagree": 0}, "mean_difference": 0.65, "mean_absolute_difference_as_percent_of_the_mean_size": 17.7, "mean_absolute_difference_in_changes_between_members_as_percent_of_their_mean_size": 4.4}, "TASK against HSE06": {"on_each_member's_sign": {"agree": 2, "disagree": 0}, "on_each_pair's_order": {"agree": 1, "disagree": 0}, "mean_difference": -0.545, "mean_absolute_difference_as_percent_of_the_mean_size": 14.8, "mean_absolute_difference_in_changes_between_members_as_percent_of_their_mean_size": 46.7}}}, {"quantity": "the formation energy of charge +2, in eV, with atoms exchanged with their elements and the Fermi level at the valence edge that each member names", "methods_and_checks": ["Plane-wave PAW DFT, with waves that fade out about a cutoff of 510 eV and end at 561, the one k-point (¼, ¼, ¼) and 0.01 eV of Gaussian smearing. The meta-GGA r²SCAN and the screened hybrid HSE06 each relaxed all the atoms, at a fixed lattice. Each cell is a periodic stack of 200 to 350 atoms or so, and a charge's images are corrected for in a model of layered dielectrics. Each charge has the lowest form that a search found near that site with the charge kept at the defect. Where a level lies outside the stack's gap, one of its charges is only metastable, and may lie several eV over a form that gives its carrier to the bands. A layer's band edges are calculated apart, in the same functional on a k-mesh, and lined up by the potential at its inner atoms. They are the bulk material's, and lack a thin layer's confinement, though a monolayer's are those of the lone sheet. A crystal's have r²SCAN's shift from spin–orbit coupling, which nothing else has, and a glass's lie in the tails of its bands. Against 10 measured levels of dangling bonds at Si and SiC under SiO₂, HSE06 was 0.58 eV off on average (28% of the gap). That failed our check, as it did no better between like cases than predicting no change. On Si its +1/0 levels were on average 0.31 eV too low (28%), and its 0/−1 levels 0.13 eV too high (12%). On SiC those of a C adatom over a second-layer C, which may not be the measured centre, were 2.01 eV too high (62%). Against 46 measured levels of main-group defects in bulk crystals, placed in the middle of such stacks' channels, HSE06 gave a value for 43, and was 0.13 eV off on average (7% of the gap). That missed our marks, but beat predicting no change between like cases. Against 24 measured levels of transition metals placed likewise, HSE06 was 0.18 eV off on average (13% of the gap). That passed our check. Against 9 measured levels in insulators, which are less surely assigned, HSE06 gave a value for 7, and was 0.54 eV off on average (8% of the insulator's calculated gap), mostly too low. That missed our marks, but beat predicting no change between like cases. Against 36 measured valence offsets at insulators, HSE06 was 0.73 eV off on average (36% of their size), mostly too low. That missed our marks, but beat predicting no change between like cases. HSE06's isotropic hyperfine couplings were a median of 22% from 9 measured ones. That missed our marks, but beat predicting no change between like cases. No vacancy was annealed. An ionic glass can close up around an ionised one, so charge +2 may reach lower forms, which would raise its levels. In two bulk cells of amorphous IGZO, anneals gained 0.5 to 0.9 eV, though much of that may have been the glass's own ageing."], "members": [{"member": "25%: a vacancy of O, 3.2 Å into the amorphous Al₂O₃ from interface 1, amorphous InGa₃Zn₂O₈ under amorphous Al₂O₃ (at O98, which was bonded to four Al), from the valence edge of amorphous InGa₃Zn₂O₈", "HSE06": -1.51, "HISS": -2.29, "r²SCAN": 0.46}, {"member": "50%: a vacancy of O, 3.2 Å into the amorphous Al₂O₃ from interface 1, amorphous InGaZnO₄ under amorphous Al₂O₃ (at O98, which was bonded to four Al), from the valence edge of amorphous InGaZnO₄", "note": "In HSE06's charge +2 every held start rebonded, so that the defect left the site at which it was made, or spread into the glass. A level to a charge that stayed includes that rearrangement, which needn't be undone when the carrier returns.", "r²SCAN": 1.16}, {"member": "75%: a vacancy of O, 3.3 Å into the amorphous Al₂O₃ from interface 1, amorphous In₃GaZn₂O₈ under amorphous Al₂O₃ (at O98, which was bonded to four Al), from the valence edge of amorphous In₃GaZn₂O₈", "note": "A cell of twice the area moves HSE06's energy of charge +2 by +0.16 eV, so the values aren't converged to better than that.", "HSE06": -0.81, "HISS": -1.45, "r²SCAN": 1.15}]}, {"quantity": "the formation energy of charge +1, in eV, with atoms exchanged with their elements and the Fermi level at the valence edge that each member names", "methods_and_checks": ["Plane-wave PAW DFT, with waves that fade out about a cutoff of 510 eV and end at 561, the one k-point (¼, ¼, ¼) and 0.01 eV of Gaussian smearing. The meta-GGA r²SCAN and the screened hybrid HSE06 each relaxed all the atoms, at a fixed lattice. Each cell is a periodic stack of 200 to 350 atoms or so, and a charge's images are corrected for in a model of layered dielectrics. Each charge has the lowest form that a search found near that site with the charge kept at the defect. Where a level lies outside the stack's gap, one of its charges is only metastable, and may lie several eV over a form that gives its carrier to the bands. A layer's band edges are calculated apart, in the same functional on a k-mesh, and lined up by the potential at its inner atoms. They are the bulk material's, and lack a thin layer's confinement, though a monolayer's are those of the lone sheet. A crystal's have r²SCAN's shift from spin–orbit coupling, which nothing else has, and a glass's lie in the tails of its bands. Against 10 measured levels of dangling bonds at Si and SiC under SiO₂, HSE06 was 0.58 eV off on average (28% of the gap). That failed our check, as it did no better between like cases than predicting no change. On Si its +1/0 levels were on average 0.31 eV too low (28%), and its 0/−1 levels 0.13 eV too high (12%). On SiC those of a C adatom over a second-layer C, which may not be the measured centre, were 2.01 eV too high (62%). Against 46 measured levels of main-group defects in bulk crystals, placed in the middle of such stacks' channels, HSE06 gave a value for 43, and was 0.13 eV off on average (7% of the gap). That missed our marks, but beat predicting no change between like cases. Against 24 measured levels of transition metals placed likewise, HSE06 was 0.18 eV off on average (13% of the gap). That passed our check. Against 9 measured levels in insulators, which are less surely assigned, HSE06 gave a value for 7, and was 0.54 eV off on average (8% of the insulator's calculated gap), mostly too low. That missed our marks, but beat predicting no change between like cases. Against 36 measured valence offsets at insulators, HSE06 was 0.73 eV off on average (36% of their size), mostly too low. That missed our marks, but beat predicting no change between like cases. HSE06's isotropic hyperfine couplings were a median of 22% from 9 measured ones. That missed our marks, but beat predicting no change between like cases. No vacancy was annealed. An ionic glass can close up around an ionised one, so charge +2 may reach lower forms, which would raise its levels. In two bulk cells of amorphous IGZO, anneals gained 0.5 to 0.9 eV, though much of that may have been the glass's own ageing."], "members": [{"member": "25%: a vacancy of O, 3.2 Å into the amorphous Al₂O₃ from interface 1, amorphous InGa₃Zn₂O₈ under amorphous Al₂O₃ (at O98, which was bonded to four Al), from the valence edge of amorphous InGa₃Zn₂O₈", "HSE06": 2.76, "HISS": 2.59, "r²SCAN": 3.83}, {"member": "50%: a vacancy of O, 3.2 Å into the amorphous Al₂O₃ from interface 1, amorphous InGaZnO₄ under amorphous Al₂O₃ (at O98, which was bonded to four Al), from the valence edge of amorphous InGaZnO₄", "note": "In HSE06's charge +2 every held start rebonded, so that the defect left the site at which it was made, or spread into the glass. A level to a charge that stayed includes that rearrangement, which needn't be undone when the carrier returns.", "HSE06": 3.2, "HISS": 3.06}], "agreement": {"margin": 0.05, "all methods": {"on_each_member's_sign": {"agree": 2, "disagree": 0}, "on_each_pair's_order": {"agree": 1, "disagree": 0}}, "HISS against HSE06": {"on_each_member's_sign": {"agree": 2, "disagree": 0}, "on_each_pair's_order": {"agree": 1, "disagree": 0}, "mean_difference": -0.155, "mean_absolute_difference_as_percent_of_the_mean_size": 5.2, "mean_absolute_difference_in_changes_between_members_as_percent_of_their_mean_size": 6.8}}}, {"quantity": "the formation energy of charge 0, in eV, with atoms exchanged with their elements", "methods_and_checks": ["Plane-wave PAW DFT, with waves that fade out about a cutoff of 510 eV and end at 561, the one k-point (¼, ¼, ¼) and 0.01 eV of Gaussian smearing. The meta-GGA r²SCAN and the screened hybrid HSE06 each relaxed all the atoms, at a fixed lattice. Each cell is a periodic stack of 200 to 350 atoms or so, and a charge's images are corrected for in a model of layered dielectrics. Each charge has the lowest form that a search found near that site with the charge kept at the defect. Where a level lies outside the stack's gap, one of its charges is only metastable, and may lie several eV over a form that gives its carrier to the bands. A layer's band edges are calculated apart, in the same functional on a k-mesh, and lined up by the potential at its inner atoms. They are the bulk material's, and lack a thin layer's confinement, though a monolayer's are those of the lone sheet. A crystal's have r²SCAN's shift from spin–orbit coupling, which nothing else has, and a glass's lie in the tails of its bands. Against 10 measured levels of dangling bonds at Si and SiC under SiO₂, HSE06 was 0.58 eV off on average (28% of the gap). That failed our check, as it did no better between like cases than predicting no change. On Si its +1/0 levels were on average 0.31 eV too low (28%), and its 0/−1 levels 0.13 eV too high (12%). On SiC those of a C adatom over a second-layer C, which may not be the measured centre, were 2.01 eV too high (62%). Against 46 measured levels of main-group defects in bulk crystals, placed in the middle of such stacks' channels, HSE06 gave a value for 43, and was 0.13 eV off on average (7% of the gap). That missed our marks, but beat predicting no change between like cases. Against 24 measured levels of transition metals placed likewise, HSE06 was 0.18 eV off on average (13% of the gap). That passed our check. Against 9 measured levels in insulators, which are less surely assigned, HSE06 gave a value for 7, and was 0.54 eV off on average (8% of the insulator's calculated gap), mostly too low. That missed our marks, but beat predicting no change between like cases. Against 36 measured valence offsets at insulators, HSE06 was 0.73 eV off on average (36% of their size), mostly too low. That missed our marks, but beat predicting no change between like cases. HSE06's isotropic hyperfine couplings were a median of 22% from 9 measured ones. That missed our marks, but beat predicting no change between like cases. No vacancy was annealed. An ionic glass can close up around an ionised one, so charge +2 may reach lower forms, which would raise its levels. In two bulk cells of amorphous IGZO, anneals gained 0.5 to 0.9 eV, though much of that may have been the glass's own ageing."], "members": [{"member": "25%: a vacancy of O, 3.2 Å into the amorphous Al₂O₃ from interface 1, amorphous InGa₃Zn₂O₈ under amorphous Al₂O₃ (at O98, which was bonded to four Al), from the valence edge of amorphous InGa₃Zn₂O₈", "HSE06": 6.66, "HISS": 7.13, "r²SCAN": 6.93}, {"member": "50%: a vacancy of O, 3.2 Å into the amorphous Al₂O₃ from interface 1, amorphous InGaZnO₄ under amorphous Al₂O₃ (at O98, which was bonded to four Al), from the valence edge of amorphous InGaZnO₄", "note": "In HSE06's charge +2 every held start rebonded, so that the defect left the site at which it was made, or spread into the glass. A level to a charge that stayed includes that rearrangement, which needn't be undone when the carrier returns.", "HSE06": 6.65, "HISS": 7.17, "r²SCAN": 6.93}, {"member": "75%: a vacancy of O, 3.3 Å into the amorphous Al₂O₃ from interface 1, amorphous In₃GaZn₂O₈ under amorphous Al₂O₃ (at O98, which was bonded to four Al), from the valence edge of amorphous In₃GaZn₂O₈", "note": "A cell of twice the area moves HSE06's energy of charge +2 by +0.16 eV, so the values aren't converged to better than that.", "HSE06": 6.8, "HISS": 7.37, "r²SCAN": 7.06}], "agreement": {"margin": 0.05, "all methods": {"on_each_member's_sign": {"agree": 3, "disagree": 0}, "on_each_pair's_order": {"agree": 2, "disagree": 0, "too_close_to_tell": 1}}, "HISS against HSE06": {"on_each_member's_sign": {"agree": 3, "disagree": 0}, "on_each_pair's_order": {"agree": 2, "disagree": 0, "too_close_to_tell": 1}, "mean_difference": 0.52, "mean_absolute_difference_as_percent_of_the_mean_size": 7.8, "mean_absolute_difference_in_changes_between_members_as_percent_of_their_mean_size": 66.7}, "r²SCAN against HSE06": {"on_each_member's_sign": {"agree": 3, "disagree": 0}, "on_each_pair's_order": {"agree": 2, "disagree": 0, "too_close_to_tell": 1}, "mean_difference": 0.27, "mean_absolute_difference_as_percent_of_the_mean_size": 4.0, "mean_absolute_difference_in_changes_between_members_as_percent_of_their_mean_size": 13.3}}}]}